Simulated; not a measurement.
{"formula": "BaNd2CuO5", "space_group": "P4/mbm", "property": "relaxed structure and formation energy", "method": {"name": "r²SCAN", "program": "our DFT code", "known_error": "On compounds of trivalent lanthanides with 4f in the core in our tests, it missed measured volumes by 1.5% and five formation enthalpies by 0.1 eV per atom on average. Its competing phases and elements may have used any of our builds. Put on one zero, their energies agreed within 0.13 meV per atom in nine of ten, but about one magnetic run in fifty ended in another state."}, "notes": ["A learned potential took the relaxation's first steps, and DFT finished it. No distortion of lower symmetry was looked for, except any that an order of spins or orbitals brings, so the crystal may be unstable against one.", "The hull is built from a list of measured and predicted phases of these elements, in the same method. Most of those were relaxed by a learned potential and then loosely by DFT, which in a few left the potential's cell as it was.", "A label such as O1 counts that element's sites, in the structure's order.", "The formation energy is relative to bcc Ba, double hcp Nd, fcc Cu and O₂ molecules.", "Our list of phases has no other structure of this formula, so none was compared.", "Nd is calculated as trivalent, with its 4f electrons held in the core, so their moment and levels are left out. Its PAW file is pslibrary's, regenerated with an added f projector that was set by agreement with VASP.", "Holding 4f in the core leaves false steps in formation energy from one lanthanide to the next. In our tests against measurement, and relative to La₂O₃, the sesquioxides in plain r²SCAN are bound too weakly by 0.4 eV for each Pr, 0.25 for Nd and 0.1 for Sm, and too strongly by up to 0.1 for Tb to Er and 0.2 for Tm. Gd's and Lu's, with 4f in the valence, are 0.15 and 0.2 too weak on that scale. The steps are smaller in alloys. The energy above the hull mostly cancels these steps. A frozen 4f shell overstates the lanthanides' contraction. In our r²SCAN tests against measured cells, insulators' volumes were typically 2% too large with Pr or Nd and 1 to 2% too small with Dy to Tm, against 0.5% too large with Y, La or Lu.", "r²SCAN can choose the wrong magnetic order, or give one to a crystal that really has none."], "caution": "Some of these results are doubtful; see the notes after them.", "values": {"formation_energy_eV_per_atom": -2.863, "energy_above_hull_meV_per_atom": 0, "band_gap_eV": 1.54, "gap_is_direct": false, "least_direct_gap_eV": 2.48, "density_g_per_cm3": 7.19, "volume_Å3_per_atom": 14.61, "magnetic_order_without_4f_moments": "ferromagnetic", "kind_of_order_is_decided_in_this_method": false, "net_moment_without_4f_moments_μB_per_formula_unit": 1.0, "dimensions_of_bonding": 3, "is_polar": false, "nearest_neighbours_Å": {"Cu–O": 1.93, "Nd–O": 2.34, "Ba–O": 2.91}, "neighbours": {"Ba": "10 O (2 at 2.91 and 8 at 2.96 Å)", "Nd": "8 O (2 at 2.34, 2 at 2.49 and 4 at 2.59 Å)", "Cu": "4 O at 1.93 Å [CuO₄ square, angles 86 to 94°]", "O1": "4 Nd at 2.49 Å and 2 Ba at 2.91 Å", "O2": "1 Cu at 1.93 Å, 3 Nd (1 at 2.34 and 2 at 2.59 Å) and 2 Ba at 2.96 Å"}, "shortest_distances_of_other_pairs_Å": {"Nd–Nd": 3.28, "Nd–Cu": 3.34, "Ba–Cu": 3.36, "Ba–Nd": 3.83}, "lowest_mixture_of_other_formulas": [{"formula": "Nd2O3", "space_group": "Ia-3", "share_of_atoms": 0.556, "formation_energy_eV_per_atom": -3.616, "structure_is_from": "the Materials Project"}, {"formula": "BaCuO2", "space_group": "Cmcm", "share_of_atoms": 0.444, "formation_energy_eV_per_atom": -1.864, "structure_is_from": "the Materials Project"}], "energy_above_that_mixture_meV_per_atom": -25}, "measured": ["Measured at an unlisted temperature: a = 6.703 Å and c = 5.819 Å (Monatshefte für Chemie 117, 465, 1986; COD 2002119). The relaxed volume is 0.6% larger. In the measured cell, the relaxed fractional coordinates put every atom within 0.03 Å of its measured place.", "Measured: volume 14.49 Å³/atom (diffraction).", "Measured: volume 14.52 Å³/atom (diffraction)."], "structure": {"cell": {"a": 6.72, "c": 5.824}, "sites": [["Ba", "2a", 0, 0, 0], ["Nd", "4h", 0.1723, 0.6723, 0.5], ["Cu", "2d", 0, 0.5, 0], ["O", "2b", 0, 0, 0.5], ["O", "8k", 0.3612, 0.8612, 0.2413]], "relaxed_in": "r²SCAN", "before_relaxation": {"source": "a measured one from the Crystallography Open Database", "space_group": "P4/mbm", "cell": {"a": 6.703, "c": 5.819}, "sites": [["Ba", "2a", 0, 0, 0], ["Nd", "4h", 0.1739, 0.6739, 0.5], ["Cu", "2d", 0, 0.5, 0], ["O", "2b", 0, 0, 0.5], ["O", "8k", 0.362, 0.862, 0.237]]}}, "notes_on_the_results": {"notes": ["Another state ties with parallel spins, which are shown by convention.", "Through its 10 O, Ba shares faces with 8 Nd, edges with 4 Ba and 4 Cu, and corners with 2 Ba and 8 Nd. Through its 8 O, Nd shares faces with 4 Ba and 5 Nd, edges with 2 Cu, and corners with 4 Ba, 2 Nd and 2 Cu. Through its 4 O, Cu shares edges with 4 Ba and 4 Nd, and corners with 4 Nd.", "The relaxed crystal is itself among the listed phases, one from the Materials Project, and the Materials Project or the COD lists a sample in its space group.", "The magnetic order is undecided, since the lowest states are too close to rank with confidence.", "The gap depends on the order: in r²SCAN and on the same k-points, another state, with opposed spins and no net moment, has a gap that is 0.13 eV wider.", "The band gap runs from the top of the valence bands at M in the majority spin to the bottom of the conduction bands at a point near k = (0.3, 0.27, 0.5) in the other. The least direct gap within one spin lies at a point near k = (0.22, 0.22, 0.31). Here k is in the reciprocal axes of the conventional cell.", "Without a U, the gap in r²SCAN of a compound with moments on an open d shell can be several times too narrow."]}, "run_times": {"relaxation_and_ground_state": ["The learned potential PET-OMat, first guess at the structure, which DFT may not use (18 atoms): 7 s on 4 vCPUs (AMD EPYC).", "Our DFT code, r²SCAN single point, 12 runs: from 9 s (18 atoms, 32 k-points, spin-polarised, light settings) to 45 s (36 atoms, 16 k-points, spin-polarised, light settings) on 4 vCPUs (AMD EPYC), summing to 4.8 min.", "Our DFT code, r²SCAN single point (36 atoms, 72 k-points, spin-polarised): 70 s on 16 vCPUs (Intel Xeon).", "Our DFT code, r²SCAN relaxation (18 atoms, 36 k-points, spin-polarised, 6 steps): 11 s on 16 vCPUs (Intel Xeon).", "Our DFT code, r²SCAN single point with band energies, 4 runs (18 atoms, 144 k-points, spin-polarised): from 11 s (bands at 31 k-points) to 47 s (bands at 44 k-points) on 16 vCPUs, summing to 1.7 min.", "Together these used 69 vCPU-minutes."]}}